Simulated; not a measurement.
{"formula": "LiZnP", "space_group": "F-43m", "property": "relaxed structure and ground state", "method": {"name": "r²SCAN0", "program": "dft", "in_general": "The crystal is relaxed with density functional theory in a plane-wave PAW code, using r²SCAN0, a hybrid of r²SCAN with a quarter of exact exchange, with spin. DFT starts from a learned potential's guess (PET-MAD or PET-OMat) where that lies near the starting structure, and from the starting structure too where the guess goes far. A few collinear magnetic orders are tried wherever a moment survives, and the relaxation keeps the starting symmetry unless such an order lowers it. All this is at 0 K, for perfectly ordered crystals, without zero-point energy, spin–orbit coupling, a Hubbard U or long-range dispersion forces. Here r²SCAN relaxes each crystal first and searches its magnetic orders. r²SCAN0 then relaxes it again on a coarser k-mesh, and its energy is corrected to the usual mesh by the change that r²SCAN shows between the two. In HSE06, where we tested it, that leaves an error of about 2 meV per atom in an insulator, and up to 20 in a metal. Where both functionals give a crystal no moments and a gap of over 0.15 eV, and r²SCAN shows that the coarser mesh displaces its structure, that is corrected in the same way."}, "structure": {"cell": {"a": 5.706}, "sites": [["Li", "4a", 0, 0, 0], ["Zn", "4b", 0.5, 0.5, 0.5], ["P", "4c", 0.25, 0.25, 0.25]], "relaxed_in": "r²SCAN0", "starting_structure": "a measured one from the Crystallography Open Database", "before_relaxation": {"space_group": "F-43m", "cell": {"a": 5.779}, "sites": [["Li", "4a", 0, 0, 0], ["Zn", "4b", 0.5, 0.5, 0.5], ["P", "4c", 0.25, 0.25, 0.25]]}}, "values": {"volume_Å3_per_atom": 15.48, "density_g_per_cm3": 3.69, "formation_energy_eV_per_atom": -0.709, "band_gap_eV": 2.71, "least_direct_gap_eV": 3.54, "magnetic_order": "none"}, "measured": ["Measured at an unlisted temperature: a = 5.779 Å (Monatshefte für Chemie 80, 734, 1949; COD 1538772). The relaxed volume is 3.7% smaller."], "notes_on_the_results": {"notes": ["Relaxed LiZnP: space group F-43m, 3 atoms in the primitive cell, 15.48 Å³ per atom, 3.69 g/cm³", "Neighbours: Li has 4 P at 2.47 Å and 6 Zn at 2.85 Å [LiP₄ tetrahedron]. Zn has 4 P at 2.47 Å and 6 Li at 2.85 Å [ZnP₄ tetrahedron]. P has 4 Li at 2.47 Å and 4 Zn at 2.47 Å [PLi₄Zn₄ cube].", "Formation energy: −0.709 eV per atom, from bcc Li (space group Im-3m), hcp Zn (space group P6_3/mmc) and black P (space group Cmce; measured enthalpies start from red P or else from white P, which lies higher).", "Magnetism: no moments.", "r²SCAN had relaxed the crystal to 15.48 Å³ per atom.", "Band gap (r²SCAN0): 2.71 eV, indirect, from Γ to X. The least direct gap is 3.54 eV, at Γ. On this structure r²SCAN's gap is 1.58 eV, and its least direct gap is 2.16 eV."]}, "run_times": {"this_calculation": ["r²SCAN single point, 4 runs (3 atoms): from 3 s (9×9×9 k-mesh) to 4 s (6×6×6 k-mesh, spin-polarised) on 4 vCPUs (AMD EPYC), summing to 13 s.", "r²SCAN relaxation (3 atoms, 6×6×6 k-mesh, 4 steps): 3 s on 4 vCPUs (AMD EPYC).", "r²SCAN0 relaxation (3 atoms, 5×5×5 k-mesh, 3 steps): 6 s on 16 vCPUs (AMD EPYC).", "r²SCAN single point with band energies, 2 runs (3 atoms, 6×6×6 k-mesh): 2 s (bands at 52 k-points) and 2 s (bands at 5 k-points) on 4 vCPUs (AMD EPYC).", "r²SCAN0 single point (3 atoms, 6×6×6 k-mesh): 15 s on 16 vCPUs (Intel Xeon).", "Together these used 6.9 vCPU-minutes."]}}